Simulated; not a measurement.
{"formula": "Ca2Pt2Ga3Sn", "space_group": "Cm", "property": "electric field gradients and quadrupole couplings", "method": {"name": "r²SCAN", "program": "dft", "known_error": "These runs use's own PAW data, which differ from the ground state's."}, "notes": ["The gradients are for atoms at rest. Vzz is the tensor's principal value of largest size. A coupling is the size of eQVzz/h, for the isotope's tabulated quadrupole moment Q (Stone, IAEA, INDC(NDS)-0833, 2021). A site's number counts its element's sites in the structure's order.", "Spin–orbit coupling is left out, which can move the gradients at and beside Pt and Sn. In our tests it moved some heavy elements' by next to nothing, and Bi's in Bi₂Se₃ by over half."], "caution": "Some of these results are doubtful; see the notes after them.", "structure": {"cell": {"a": 10.451, "b": 4.306, "c": 7.087, "beta": 90.29}, "sites": [["Ca", "2a", 0, 0, 0], ["Ca", "2a", 0.145, 0, 0.5268], ["Pt", "2a", 0.2779, 0, 0.0144], ["Pt", "2a", 0.8579, 0, 0.531], ["Ga", "2a", 0.4244, 0, 0.7192], ["Ga", "2a", 0.7131, 0, 0.8275], ["Ga", "2a", 0.7211, 0, 0.2159], ["Sn", "2a", 0.4371, 0, 0.319]], "relaxed_in": "r²SCAN", "starting_structure": "a calculated one from the Open Quantum Materials Database"}, "values": {"sites": {"Ca1": {"Vzz_1e21_V_per_m2": -2.95, "asymmetry": 0.84, "isotope": "43Ca", "quadrupole_coupling_size_MHz": 2.91, "highest_NQR_line_MHz": 0.577}, "Ca2": {"Vzz_1e21_V_per_m2": 3.03, "asymmetry": 0.78, "isotope": "43Ca", "quadrupole_coupling_size_MHz": 2.99, "highest_NQR_line_MHz": 0.599}, "Pt1": {"Vzz_1e21_V_per_m2": -9.65, "asymmetry": 0.57, "Vzz_axis": "along b"}, "Pt2": {"Vzz_1e21_V_per_m2": -10.2, "asymmetry": 0.19, "Vzz_axis": "along b"}, "Ga1": {"Vzz_1e21_V_per_m2": 5.43, "asymmetry": 0.35, "isotope": "69Ga", "quadrupole_coupling_size_MHz": 22.4, "highest_NQR_line_MHz": 11.4}, "Ga2": {"Vzz_1e21_V_per_m2": 5.75, "asymmetry": 0.08, "isotope": "69Ga", "quadrupole_coupling_size_MHz": 23.8, "highest_NQR_line_MHz": 11.9}, "Ga3": {"Vzz_1e21_V_per_m2": 7.26, "asymmetry": 0.32, "isotope": "69Ga", "quadrupole_coupling_size_MHz": 30.0, "highest_NQR_line_MHz": 15.3}, "Sn": {"Vzz_1e21_V_per_m2": 10.2, "asymmetry": 0.0}}}, "ground_state": {"method": "r²SCAN", "program": "dft", "energy_above_hull_meV_per_atom": 8, "magnetic_order": "none"}, "notes_on_the_results": {"notes": ["By Löwdin's projections in the DFT code, Pt1's d orbitals hold 9.02 electrons, and dxy + dx²−y² − (dxz + dyz)/2 − dz² is 0.00, with z along the axis of Vzz; Pt2's d orbitals hold 9.02 electrons, and dxy + dx²−y² − (dxz + dyz)/2 − dz² is −0.01, with z along the axis of Vzz. These counts move charge from anions to cations, so they compare only between sites with like neighbours, and to about 0.03 electron. A positive imbalance makes Vzz more positive, but uneven p orbitals, which aren't counted, often outweigh it.", "The gradient at Pt1 and Pt2 is what is left of large parts that cancel.", "At Ca1, Ca2, Ga1, Ga2, Ga3 and Sn, a coarser mesh of k-points may change the gradient by up to a quarter, or by 0.04 × 10²¹ V/m² where it is small.", "We haven't compared a gradient at Pt1 and Pt2 with measurement, so the known error doesn't cover it.", "Where the asymmetry is near 1, Vzz's sign and axis say little."]}, "run_times": {"this_property": ["r²SCAN single point with electric field gradients (8 atoms, 2,560 k-points): 51 s on 16 vCPUs (Intel Xeon).", "r²SCAN single point with electric field gradients on a coarser k-mesh as a check (8 atoms, 1,296 k-points): 77 s on 4 vCPUs (Intel Xeon).", "r²SCAN single point (8 atoms, 576 k-points): 22 s on 16 vCPUs (AMD EPYC).", "Together these used 25 vCPU-minutes."]}}